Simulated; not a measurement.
{"formula": "SiC", "space_group": "P6_3mc", "property": "Pockels effect", "method": {"name": "r²SCAN perturbation theory for χ⁽²⁾, the Raman tensors, the Born charges and the vibrations at Γ, in a clamped cell at 0 K and at low optical frequency", "program": "The DFT code for χ⁽²⁾, the Raman tensors and the refractive indices for the vibrations, the Born charges and the clamped permittivity for the crystal's structure, with our own scripts for combining those by Veithen, Gonze and Ghosez's formula", "known_error": "In our tests on ten bulk crystals with gaps over 1.5 eV in r²SCAN, a main entry was typically 16% from the measured one and 0.6 to 1.3 times it, but three or four times off against films of AlN and GaN, and other entries were rougher."}, "notes": ["r is in Voigt's notation, with x along a and z along c. Symmetry gives the entries that aren't listed, and all change sign in the inverted crystal.", "Each largest value is over all polarisations of the light and directions of the field. The field's sense, which isn't given, is the one that makes r positive, and its parts' signs follow that.", "A field E changes the refractive index n by −n³rE/2.", "The remaining notes are on the crystal's structure and ground state.", "The gap in r²SCAN is typically 20 to 30% too narrow, by our tests."], "caution": "The crystal's structure or ground state is in some doubt; see the notes after the results.", "values": {"largest_r_pm_per_V": 0.3, "largest_n3r_pm_per_V": 5.13, "largest_n3r_over_the_permittivity_along_the_field_pm_per_V": 0.52, "of_the_largest_r": {"light_polarised": "at θ = 57° from z, at any φ", "field": "at θ = 63° from z and at the light's φ", "electrons_part_pm_per_V": 0.49, "ions_part_pm_per_V": -0.19, "clamped_permittivity_along_the_field": 9.87, "vibrations_that_give_most": [{"frequency_cm-1": 800, "part_pm_per_V": -0.2, "kinetic_energy": "70% on C and 30% on Si"}]}, "r_pm_per_V": {"r51": 0.29, "r13": 0.29, "r33": -0.23}, "electrons_parts_pm_per_V": {"r51": 0.53, "r13": 0.55, "r33": -0.91}, "ions_parts_pm_per_V": {"r51": -0.24, "r13": -0.26, "r33": 0.68}, "refractive_indices_for_light_polarised": {"across c": 2.562, "along c": 2.603}}, "measured": ["Measured on SiC (phase not stated): refractive index 2.654 (single crystal, at 589 nm, in the basal plane, 298 K).", "Measured on SiC (6-layer polytype, P63mc): refractive index 2.69 (at 589.3 nm, along c).", "Measured on SiC (phase not stated): refractive index 2.68 (at 496 nm, in the basal plane).", "Measured on SiC (moissanite, P63mc): refractive index 2.654 (single crystal, at 755 nm, along c).", "Measured on SiC (phase not stated): refractive index 2.648 (at 589 nm, in the basal plane)."], "structure": {"cell": {"a": 3.078, "c": 40.289}, "sites": [["Si", "2a", 0, 0, 0], ["Si", "2a", 0, 0, 0.125], ["Si", "2a", 0, 0, 0.2501], ["Si", "2b", "1/3", "2/3", 0.0625], ["Si", "2b", "1/3", "2/3", 0.3125], ["Si", "2b", "1/3", "2/3", 0.4376], ["Si", "2b", "1/3", "2/3", 0.6876], ["Si", "2b", "1/3", "2/3", 0.8751], ["C", "2a", 0, 0, 0.0469], ["C", "2a", 0, 0, 0.1719], ["C", "2a", 0, 0, 0.297], ["C", "2b", "1/3", "2/3", 0.1095], ["C", "2b", "1/3", "2/3", 0.3594], ["C", "2b", "1/3", "2/3", 0.4844], ["C", "2b", "1/3", "2/3", 0.7346], ["C", "2b", "1/3", "2/3", 0.9221]], "relaxed_in": "r²SCAN", "starting_structure": "a calculated one from the Materials Project"}, "ground_state": {"method": "r²SCAN", "program": "dft", "energy_above_hull_meV_per_atom": 0, "magnetic_order": "none"}, "notes_on_the_results": {"notes": ["The electrons' response keeps r²SCAN's own gap, which is about 2.7 eV on its k-mesh, though a mesh can miss the band edges. The cell is clamped, as above its acoustic resonances, so the part that a piezoelectric strain adds is left out.", "The product n³r is largest for about the same light and field as r.", "The ratio of n³r to the clamped permittivity along the field is largest for about the same light and field as n³r.", "The structure was relaxed with older ones. The vibrations and the Born charges have the older ones too.", "The remaining notes are on the crystal's structure and ground state.", "One structure of this formula that might lie lower, SiC (a second form in space group R3m, with 98 atoms in its primitive cell), went uncalculated, so the energy above the hull may be too low."]}, "run_times": {"this_property": ["r²SCAN DFPT Γ-point phonons, permittivity and Born charges with their ground state (32 atoms, 64 k-points, further k-points of its own for the field's response): 94 s on 16 vCPUs (AMD EPYC).", "r²SCAN DFPT Raman tensors and χ⁽²⁾ with their ground state (32 atoms, 25 k-points, further k-points of its own for the field's response): 2.8 min on 16 vCPUs (Intel Xeon).", "Together these used 70 vCPU-minutes."]}}